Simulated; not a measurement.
{"formula": "Sr6PdAg", "space_group": "P-31c", "property": "electric field gradients and quadrupole couplings", "method": {"name": "r²SCAN", "program": "our DFT code", "known_error": "In our tests on 74 crystals, 83 quadrupole couplings of various elements lay typically 10% from the measured ones, and within 25% four times in five, though small ones can be far off."}, "notes": ["The gradients are for atoms at rest. Vzz is the tensor's principal value of largest size. A coupling is the size of eQVzz/h, for the isotope's tabulated quadrupole moment Q (Stone, IAEA, INDC(NDS)-0833, 2021).", "The gradient at Pd is what is left of large parts that cancel. In our repeats of gradients over 0.3 × 10²¹ V/m² that passed our other checks, our DFT code's and VASP's sizes differed by over a quarter at 3 of 36 sites of Pd and 12 of 55 of Pt."], "caution": "Some of these results are doubtful; see the notes after them.", "values": {"sites": {"Sr": {"Vzz_1e21_V_per_m2": -5.1, "asymmetry": 0.26, "isotope": "87Sr", "quadrupole_coupling_size_MHz": 37.6, "highest_NQR_line_MHz": 6.24}, "Pd": {"Vzz_1e21_V_per_m2": 0.73, "asymmetry": 0.0, "Vzz_axis": "along c", "isotope": "105Pd", "quadrupole_coupling_size_MHz": 11.6, "highest_NQR_line_MHz": 3.48}, "Ag": {"Vzz_1e21_V_per_m2": 0.7, "asymmetry": 0.0}}}, "structure": {"cell": {"a": 7.591, "c": 14.578}, "sites": [["Sr", "12i", 0.0013, 0.3246, 0.6219], ["Pd", "2b", 0, 0, 0], ["Ag", "2c", "1/3", "2/3", 0.25]], "relaxed_in": "r²SCAN", "starting_structure": "a calculated one from the Alexandria database"}, "ground_state": {"method": "r²SCAN", "program": "our DFT code", "energy_above_hull_meV_per_atom": 25, "magnetic_order": "none"}, "notes_on_the_results": {"notes": ["By Löwdin's projections, Pd's d orbitals hold 9.45 electrons, and dxy + dx²−y² − (dxz + dyz)/2 − dz² is 0.00, with z along the axis of Vzz. These counts move charge from anions to cations, so they compare only between sites with like neighbours, and to about 0.03 electron. A positive imbalance makes Vzz more positive, but uneven p orbitals, which aren't counted, often outweigh it.", "At Sr and Ag, a coarser mesh of k-points may change the gradient by up to a quarter, or by 0.04 × 10²¹ V/m² where it is small."]}, "run_times": {"this_property": ["Our DFT code, r²SCAN single point with electric field gradients, 2 runs (16 atoms): 15 s (196 k-points) and 21 s (324 k-points) on 16 vCPUs (AMD EPYC).", "Our DFT code, r²SCAN single point (16 atoms, 196 k-points): 20 s on 16 vCPUs (AMD EPYC).", "Together these used 15 vCPU-minutes."]}}